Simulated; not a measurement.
{"formula": "RbK4CuAs2", "space_group": "P6_3/mmc", "property": "Bader charges", "method": {"name": "r²SCAN+rVV10, with Bader's analysis of the density", "program": "our DFT code", "known_error": "In our tests on over 100 crystals, our DFT code's and VASP's mean charges of an element differed by 0.01 e in the median, and by about 0.3 e at most, in perchlorates, where our DFT code's match a calculation with all the electrons."}, "notes": ["A Bader charge is not an oxidation state: in a salt it's usually smaller, and in an alloy it also counts how the atoms share the space.", "Our own script averages the atoms' charges, and gives any maximum of the density on a bond between two like atoms of a non-metal or metalloid to those atoms."], "caution": "The crystal's structure or ground state is in some doubt; see the notes after the results.", "structure": {"cell": {"a": 5.736, "c": 18.634}, "sites": [["Rb", "2c", "1/3", "2/3", 0.25], ["K", "4e", 0, 0, 0.145], ["K", "4f", "1/3", "2/3", 0.0494], ["Cu", "2d", "1/3", "2/3", 0.75], ["As", "4f", "1/3", "2/3", 0.6262]], "relaxed_in": "r²SCAN+rVV10", "starting_structure": "a calculated one, made by putting other elements into a structure from the Materials Project or the Crystallography Open Database and relaxing it with the learned potential PET-OMat"}, "values": {"mean_charges_e": {"Rb": 0.7, "K": 0.72, "Cu": -0.27, "As": -1.65}, "mean_basin_volumes_Å3": {"Rb": 30.2, "K": 25.6, "Cu": 26.2, "As": 52.9}}, "ground_state": {"method": "r²SCAN+rVV10", "program": "our DFT code", "energy_above_hull_meV_per_atom": 1, "magnetic_order": "none"}, "notes_on_the_results": {"notes": ["The remaining notes are on the crystal's structure and ground state.", "At its size, the gap in r²SCAN+rVV10 is typically 20 to 40% too narrow, by our tests, and can be under half the real one."]}, "run_times": {"this_property": ["Our DFT code, r²SCAN+rVV10 single point with Bader charges (16 atoms, 98 k-points): 41 s on 4 vCPUs (Intel Xeon)."]}}